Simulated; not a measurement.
{"film": "amorphous InGaZnO₄ of low density (5.53 g/cm³)", "defect": "an oxygen vacancy", "method": "Plane-wave PAW DFT in VASP 6.6.1, with the potentials In_d, Ga_d_GW, Zn, O and H, at 450 eV, in a periodic amorphous cell of about 72 metal atoms, made self-consistent at the one k-point (¼, ¼, ¼). Each run begins with a rough one in PBEsol, which in a charged cell gives a BRMIX warning, as it starts from neutral atoms. Every run is a single point at a structure that r²SCAN relaxed in our DFT code, in a cell that a learned potential had quenched. A defect's structure is a minimum from a search about one site. It needn't be the lowest there, nor its charge the stable one. The cell has one defect for about 100 O, and a uniform background cancels any charge. Its O are matched to the perfect film's by the least movement, which also names any vacant site, and a distance from the defect is from the nearest of that site and its H. r²SCAN and LAK are meta-GGAs, and HSE06 is a screened hybrid. A quadrupole coupling, as NMR sees it, is C_Q = eQV_zz/h, where V_zz is the largest principal value in size of the electric field gradient at the nucleus, with the atoms at rest and no spin. η is that tensor's asymmetry, from 0 to 1, and near 1 the sign of C_Q means little. Q is 2.85783 for ²H, −25.58 for ¹⁷O, 772 for ¹¹⁵In, 107 for ⁷¹Ga and 122 for ⁶⁷Zn, in mb (Pyykkö, Mol. Phys. 116, 1328, 2018), the last good to 8%. The cores are frozen, so their polarisation is left out. The atoms described are any H, any hydroxyl's O, the nearest metal to any H on metal and, where electrons are trapped, the nearby metal or pair of metals whose spheres gain most s electrons in r²SCAN. Beside an H, those must also match the metals that hold the electrons in our DFT code. If that leaves no O or no metal, the most changed one is added, which is that within 4 Å whose 1s level the defect moves most, up or down. In, Ga and Zn count as bonded to O within 2.65, 2.35 and 2.5 Å, and to H within 2.45, 2.2 and 2.25, and H to O within 1.3.", "film's_making": "The film is modelled by 8 cubic, periodic and stoichiometric cells of 168 atoms, with no surface and no hydrogen of their own. A learned potential cooled each from a melt, at 10 K/ps from 1,900 to 700 K, in a swollen box that it then released, which left it less dense, with wider voids. r²SCAN relaxed the cells to zero pressure, though a cube keeps a shear stress of about 1 GPa, and aged them: it put a vacancy (neutral, and +2) or a proton at each O, or a hydride beside each metal atom, relaxed, undid that and relaxed again, and kept any form that was over 0.04 eV lower with no O–O or metal–metal bond. A wider search can still find lower ones. A sputtered or ALD film isn't made so, and its structure may differ.", "known_errors": "Against PySCF's r²SCAN with all electrons in 11 small molecules, the gradients at In, Ga and Zn were on average 10 to 12% too small with the usual potentials, and 2 to 4% with semicore ones, which free the next s and p shells. With either they were about 4% too small at O, and 3% too large at H. In four cells of amorphous InGaZnO₄, semicore potentials raised In's by 10%, Ga's by 9% and Zn's by 4%. No value here is corrected for that. In five defects' cells with the usual potentials, a cutoff of 600 eV or four k-points moved an element's in r²SCAN by under 1% on average. No larger cell was tried, and no second code has repeated a film.", "lab_check": "Against seven measured couplings of Zn, Ga and O in crystalline oxides and hydroxides, r²SCAN's median miss was 20%, which misses our bar of 15%, LAK's 20% and HSE06's 18%. r²SCAN's were 20 to 26% too small at three Ga, 43% at the one Zn, and up to 17% too large at three O. With semicore potentials, which we tried afterwards, its median miss was 18%. We found none at In or H, or in a film.", "series": "Quadrupole couplings: oxygen vacancies in amorphous InGaZnO₄ of low density (5.53 g/cm³)", "cell": {"name": "cell 6, site 164", "atoms_with_no_defect": "In24 Ga24 Zn24 O96", "side_Å": 13.27, "film's_density_g/cm³": 5.53}, "charge": "+2", "metals_about_the_vacant_site_in_the_perfect_film": "In2Ga", "atoms_within_4_Å_of_the_defect_or_described_below,_by_their_numbers_in_this_cell,_xyz_in_Å": "the vacant site: 0.00 0.00 0.00; O 87: -2.12 0.19 -0.26; In 17: -0.90 1.92 0.48; Ga 43: -1.63 -1.55 -0.45; In 13: 1.69 0.90 -1.45; O 134: 2.48 -0.50 -0.20; O 153: 0.17 2.38 -1.16; O 154: -0.61 -2.59 0.61; O 100: 0.66 -0.28 -2.81; O 93: -1.21 -2.12 -2.18; In 8: 0.56 -2.32 2.28; O 150: 2.46 2.17 0.37; O 116: 1.15 -0.50 3.16; O 130: 0.18 2.69 2.11; Ga 24: 0.51 -2.14 -2.91; Ga 25: 2.84 -2.26 -0.46; Zn 69: -3.00 0.69 -2.11; Zn 58: 3.68 0.74 0.72; O 129: -2.76 2.62 0.83; Ga 45: -0.31 0.94 -3.82; O 80: -1.78 1.74 -3.08; O 99: 1.94 -2.86 -1.96; O 81: -1.33 -1.58 3.40; O 163: 2.39 -2.96 1.21", "nuclei": [{"nucleus": "¹⁷O of atom 87", "is": "the most changed O within 4 Å", "neighbours_(and_how_many_O_each_metal_has)": "Ga at 1.81 Å (4 O), Zn at 2.11 Å (4 O), In at 2.24 Å (4 O), In at 2.49 Å (5 O)", "from_the_defect_Å": 2.14, "in_the_perfect_film": "Ga at 1.83 Å (4 O), Zn at 1.98 Å (4 O), In at 2.16 Å (5 O), Zn at 2.49 Å (5 O)", "moved_from_there_Å": 1.03, "in_the_perfect_film_in_r²SCAN": {"C_Q_MHz": 4.08, "η": 0.83}, "C_Q_MHz": {"r²SCAN": 3.55, "LAK": 3.32, "HSE06": 3.73}, "η": {"r²SCAN": 0.46, "LAK": 0.41, "HSE06": 0.51}}, {"nucleus": "¹¹⁵In of atom 17", "is": "the most changed metal within 4 Å", "neighbours": "O at 2.01, 2.02, 2.10 and 2.24 Å; nearest metal Zn at 3.09 Å", "from_the_defect_Å": 2.17, "in_the_perfect_film": "O at 2.03, 2.05, 2.08 and 2.08 Å; nearest metal In at 3.08 Å", "moved_from_there_Å": 0.4, "in_the_perfect_film_in_r²SCAN": {"C_Q_MHz": -188, "η": 0.7}, "C_Q_MHz": {"r²SCAN": 400, "LAK": 390, "HSE06": 425}, "η": {"r²SCAN": 0.7, "LAK": 0.7, "HSE06": 0.69}}], "other_atoms_within_4_Å": {"columns": "the atom (and its neighbours), its distance from the defect in Å, C_Q in MHz in the perfect film in r²SCAN, the same here in r²SCAN, LAK and HSE06, and η here in r²SCAN", "rows": ["Ga 43 (4 O) 2.29 -17.5 23.9 24.0 24.8 0.83", "In 13 (5 O, was 6 O) 2.40 135 -187 -185 -197 0.89", "O 134 (InGaZn) 2.54 3.97 4.02 3.62 4.25 0.63", "O 153 (In2Zn, was In3Zn) 2.65 3.83 6.71 6.35 6.94 0.20", "O 154 (In2Ga) 2.73 5.01 5.01 4.65 5.21 0.45", "O 100 (InGa2) 2.90 5.63 5.82 5.34 6.04 0.40", "O 93 (Ga3) 3.27 5.13 4.79 4.47 4.98 0.07", "In 8 (5 O) 3.30 191 175 174 185 0.34", "O 150 (In2GaZn) 3.30 -2.83 -2.92 -2.79 -3.03 0.90", "O 116 (In2Ga) 3.40 4.78 4.48 4.18 4.66 0.16", "O 130 (InGaZn) 3.42 4.93 5.53 5.02 5.76 0.64", "Ga 24 (4 O) 3.64 13.5 17.5 17.5 18.4 0.59", "Ga 25 (4 O) 3.66 7.5 5.1 5.1 5.4 0.52", "Zn 69 (4 O) 3.73 12.8 22.0 22.3 22.2 0.65", "Zn 58 (4 O) 3.82 31.0 20.7 20.9 21.0 0.61", "O 129 (In2Zn) 3.89 4.54 2.95 -2.70 -3.16 0.99", "Ga 45 (4 O) 3.95 11.2 -10.2 -10.2 -10.7 0.94", "O 80 (GaZn2) 3.95 4.52 4.31 4.12 4.44 0.51", "O 99 (Ga2Zn) 3.97 6.18 5.94 5.46 6.14 0.63", "O 81 (InGa2) 3.98 -4.57 -4.61 -4.33 -4.78 0.76", "O 163 (InGa2) 3.99 5.63 5.56 5.12 5.82 0.28"]}, "run_times": ["r²SCAN ground state, with core levels and field gradients, in VASP, 2 runs (167 to 168 atoms): 847 to 979 s each on 16 vCPUs (Intel Xeon).", "LAK ground state, with core levels and field gradients, in VASP (167 atoms): 813 s on 16 vCPUs (Intel Xeon).", "HSE06 ground state, with core levels and field gradients, in VASP (167 atoms): 4,379 s on 16 vCPUs (AMD EPYC)."]}